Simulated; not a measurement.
{"title": "A matched pair for the selective deposition of Ru: RuO₄, with HexSH as the inhibitor, on TiN(100) and on SiO₂", "precursor": "RuO₄ [ruthenium tetroxide]", "inhibitor": "HexSH [hexanethiol]", "co-reactant": "H₂ [hydrogen]", "series": ["Selective deposition: each precursor, after HexSH [hexanethiol], on two surfaces. The first is bare TiN(100), and the second is amorphous SiO₂ with 4.1 OH per nm²", "Selective deposition: RuO₄ [ruthenium tetroxide], after each inhibitor, on two surfaces. The first is bare TiN(100), and the second is amorphous SiO₂ with 4.1 OH per nm²"], "method": "Plane-wave PAW DFT, on periodic slabs. Learned potentials quenched any glass and proposed the poses and paths, and r²SCAN+rVV10 refined the lowest, so it gives the structures, bond lengths and charges. The other functionals' energies are single points on those structures, with hybrids only where the slab has a gap. A lower pose or path may exist, and only a few sorts of first reaction were searched. On a layer those were up to three sorts at what is left of the surface, and one attack on the inhibitor.", "known_errors": "Such calculations failed our test of whether they predict a measured selectivity. A kinetic rule, which we fixed beforehand, turned their energies into a call of growth on one surface, on the other, or with no selectivity. It was right for 22 of 50 published cases (44%), where always saying “no selectivity” is right for 25. Of the 25 selective cases it got 6 and had 3 backwards, and it called 9 of the other 25 selective. Where all the functionals agreed it was right for 19 of 38. On 24 further cases it got 11, as does that same guess. This tests the slabs, the energies and that rule together, and says nothing of any one energy's accuracy. The simpler comparisons of rates that are given here weren't tested themselves, and neither they nor the methods' agreement should be read as a forecast of whether or where a film grows. Each surface is one small, ideal patch, which is taken to stay as it is. A rate is that of the most reactive site that was found, however scarce, so a face with few such sites can seem as reactive as one with many. Steps, grain boundaries, dirt, later reactions, the precursor's decomposition in the gas and the growth of nuclei are left out, so a ratio of first steps' rates isn't a film's selectivity. This method's transition states missed our check against measurements: r²SCAN+rVV10 put 18 of 19, mostly of small molecules on silicon and metals, lower against the gas than experiments do, and was off by 0.38 eV on average (76% of their mean size, or 3.7 decades in a rate at 250 °C), and rev-vdW-DF2 by 0.30 eV (59%). A second check judged r²SCAN+rVV10's mean errors by pass marks that we fixed beforehand. Its measurements are mostly of small molecules, and its desorptions mostly of weakly bound ones, near 200 K. The 55 free-energy barriers to desorption from metals were 22% off, mostly too high, which passes, but is no better than guessing one value for all (rev-vdW-DF2 was 30% off, mostly too low, and misses). Without Au and Ag r²SCAN+rVV10's error is 32%, which would miss. The 31 on bare oxides and graphite were 18% off, which passes (rev-vdW-DF2 was 29% off, and misses). The 20 prefactors of desorption were 1.5 decades off, mostly too high, which only just passes, but is no better than guessing one value for all. The 16 free-energy barriers to a first reaction on metals were 26% off, mostly too low, which misses (rev-vdW-DF2 was 26% off, mostly too low, and misses). The 14 free-energy barriers to a layer's decomposition on metals were 51% off, mostly too high, which misses, and is no better than guessing one value for all (rev-vdW-DF2 was 50% off, and misses). The worst was four times too high, in a perfect layer that left its fragments no free site, and 3 more layers gave no value. The 10 chances that a precursor reacts at a collision were 4.2 decades off, too high in 8, which misses, and is no better than guessing one value for all (rev-vdW-DF2 was 4.0 decades off, too high in 8, and misses). About half of those references are our estimates from the dose that saturates a face, whereas the calculation is for its best site. The 12 chances that H₂ or CH₄ reacts at a collision with a metal were 1.6 decades off, too high in 12, which passes (rev-vdW-DF2 was 1.0 decades off, too high in 10, and passes). The 43 full layers' densities were 27% off, which misses. On metals the outcome was right for 42 of 43 molecules that react on heating, and 18 of 27 that leave whole, which misses. Another 5 of its slowest cases hadn't ended. No rate was checked for a precursor of Mo, Ru or Hf, on a native oxide, or for any precursor on a layer. The SiO₂ slab isn't in its lowest form. The values here count from the slab as it was prepared, unless they say otherwise.", "definitions": "Energies are electronic ones, in eV, with no zero-point term. A binding energy, a top and a reaction energy count from the surface and the molecule apart, and are negative where they lie lower. A reaction's top is its highest saddle, or what stands in for one, and its products may lie higher still. Its barrier is that top above the whole molecule's bound state, as it's given. No barrier was searched between that state and the gas or a path's start, so the desorption barrier is taken as the binding's size. A reaction's values are those of the site where its path was followed, and its product may lie lower at another. A table of the fastest reaction's rates takes each method's own fastest at each temperature. But on a layer each reaction's way in from the gas was followed too, and gives the top where it's the harder step. A layer's loss counts from the intact layer, with any co-reactant apart. It's that of one of the better-held molecules, so a weaker one may go sooner, and the last ones later. A method that has no value for it is given r²SCAN+rVV10's in the fates. Those and the uptakes are a freshly dosed layer's, before any co-reactant. A star marks what is bound to the surface, and ·H a molecule or ligand that has taken up a hydrogen.", "rates": {"about": "Rates are by transition-state theory, from each named method's energies on r²SCAN+rVV10's structures, with a value for each temperature. The spread is the range of the methods' logarithms. rev-vdW-DF2 and optB88-vdW are close kin, so their agreement shows little. Gases are ideal, with their translation, rigid rotation, symmetry number and spin. Calculated vibrations are r²SCAN+rVV10's harmonic ones, of the whole molecule and of the surface's light atoms that it engages. A small imaginary one counts as real, and any under 50 cm⁻¹ is raised to that. Vibrations from the clean face are r²SCAN+rVV10's harmonic ones for the same sort of state without the inhibitor, so they leave out any entropy that crowding takes. Estimated vibrations come from a rule of ours, which turns a gas's rigid motions into soft vibrations and is fitted to calculated ones, so their prefactors are only typical ones. On 919 calculated states, most of them outside that fit, it misses the free energy's thermal part by 12% on average (about 13-fold in a rate at 280 °C), and by far more with bulky ligands, so it's shifted to match a like calculated state where there is one. Every site is taken to cover 0.2 nm², to match the calculated one, to ignore its neighbours and to trap each molecule that strikes it while it's empty. Desorption follows from that by detailed balance. “At once” marks a constant over kT/h, about 10¹³ s⁻¹, where this theory fails and no spread is given. A reaction's rate is how fast an unreacted site is converted for good, if that were its only reaction. A product can fall back until its by-product leaves, or until a further step uses it up, which is assumed to take a second. Only the time that a site spends unreacted is counted, so a rate can exceed that step's. A layer's group that leaves as a molecule counts as lost only once it's in the gas. An H atom that splits off an arriving molecule on a metal is assumed not to return. The rate includes the wait for a molecule, so it can't exceed the collisions, and methods that all reach that limit may still differ on the barrier. Tunnelling, other conformers and a weakly bound molecule's free gliding are left out, so the spread isn't the whole error. These are single steps on an ideal face, and not rates of growth.", "celsius": [150, 250, 350], "pressures_Pa": {"inhibitor": 100, "co-reactant": 100}}, "surfaces": {"TiN(100)": {"is": "bare TiN(100)", "work_function_eV": {"r²SCAN+rVV10": 2.79}}, "SiO₂": {"is": "amorphous SiO₂ with 4.1 OH per nm²", "note": "This is one patch of 1.5 nm² of one glass, whose sites differ from each other and from other patches'. It has strained small rings, and hollows about 5 Å deep.", "slab's_band_edges_from_the_vacuum_eV": {"r²SCAN+rVV10": {"highest_filled": -8.15, "lowest_empty": -1.93}, "HSE06-D3(BJ)": {"highest_filled": -9.09, "lowest_empty": -1.75}}}}, "precursor_on_the_clean_surfaces": {"TiN(100)": {"cell": "1.16 nm², 104 atoms before the gas, 3×3 k-points and 540 eV", "doubts": ["Some of these results are doubtful; see the notes after them."], "whole_molecule": {"held_by": "4 bonds between its O and the face's Ti and 1 bond between its Ru and the face's N", "shortest_distances_Å": {"its O to the face's Ti": 1.73, "its Ru to the face's N": 1.98}, "its_most_stretched_bond": "Ru–O, by 22%", "bader_charge_of_the_bound_molecule_e": -2.63, "binding_energy_eV": {"r²SCAN+rVV10": -8.75, "rev-vdW-DF2": -7.29, "optB88-vdW": -7.72, "spread": "1.46 eV (17%)"}, "vibrations": "calculated", "desorption": {"log10_prefactor_per_second_at_250_C": 17.5, "log10_rate_constant_per_second": {"r²SCAN+rVV10": [-85.8, -66.1, -52.7], "rev-vdW-DF2": [-68.4, -51.9, -40.8], "optB88-vdW": [-73.5, -56.1, -44.3], "spread": [17.4, 14.2, 11.9]}}}, "fastest_reaction_by_r²SCAN+rVV10_at_250_C": {"equation": "RuO₄ → RuO₂* + O* + O*, in which further bonds part too", "doubts": ["Some of these results are doubtful; see the notes after them."], "sort": "scission of its Ru–O bond", "lengths_at_its_top_Å": {"Ru–O, parting": 2.93}, "bader_charge_of_the_gas's_atoms_at_its_end_e": -3.13, "reaction_energy_eV": {"r²SCAN+rVV10": -7.85, "rev-vdW-DF2": -6.43, "optB88-vdW": -6.95, "spread": "1.42 eV (18%)"}, "vibrations": "calculated", "log10_prefactor_per_second_at_250_C": 12.9, "notes_on_the_results": {"doubts": ["By r²SCAN+rVV10 at 250 °C its product mostly falls back, so its rate rests on the assumed further step, and would be higher if that is quicker.", "One of its bonds parts where no saddle was located, so its saddle is that of another stage.", "Bonds other than its own changed too, and the energies include that."]}}, "notes_on_the_results": {"doubts": ["The bound molecule has a bond far longer than in the gas (Ru–O, by 22%), so it's only loosely called whole."]}}, "SiO₂": {"cell": "1.45 nm², 101 atoms before the gas, 1×1 k-points and 540 eV", "whole_molecule": {"held_by": "no bond or hydrogen bond, going by distances", "shortest_distances_Å": {"its Ru to the face's O": 3.24}, "bader_charge_of_the_bound_molecule_e": -0.02, "binding_energy_eV": {"r²SCAN+rVV10": -0.64, "rev-vdW-DF2": -0.49, "optB88-vdW": -0.7, "HSE06-D3(BJ)": -0.7, "ωB97M-V": -0.62, "spread": "0.21 eV (33%)"}, "vibrations": "calculated", "desorption": {"log10_prefactor_per_second_at_250_C": 15.2, "log10_rate_constant_per_second": {"r²SCAN+rVV10": [8.9, 10.1, 10.9], "rev-vdW-DF2": [10.6, 11.5, 12.1], "optB88-vdW": [8.2, 9.5, 10.4], "HSE06-D3(BJ)": [8.2, 9.6], "ωB97M-V": [11.1]}}}, "fastest_reaction_by_r²SCAN+rVV10_at_250_C": {"equation": "O–H* + RuO₄ → O–RuO₃(OH)*", "doubts": ["Some of these results are doubtful; see the notes after them."], "sort": "addition of the face's O–H to its oxo ligand", "lengths_at_its_top_Å": {"O–H, parting": 1.39, "H–O, forming": 1.07, "Ru–O, forming": 2.22}, "bader_charge_of_the_gas's_atoms_at_its_end_e": -0.1, "reaction_energy_eV": {"r²SCAN+rVV10": 0.51, "rev-vdW-DF2": 0.62, "optB88-vdW": 0.41, "HSE06-D3(BJ)": 0.64}, "vibrations": "calculated", "log10_prefactor_per_second_at_250_C": 11.0, "notes_on_the_results": {"doubts": ["By r²SCAN+rVV10 at 250 °C its product mostly falls back, so its rate rests on the assumed further step, and would be higher if that is quicker."]}}}}, "inhibitor_on_the_clean_surfaces": {"TiN(100)": {"cell": "1.16 nm², 104 atoms before the gas, 3×3 k-points and 510 eV", "doubts": ["Some of these results are doubtful; see the notes after them."], "whole_molecule": {"held_by": "1 bond between its S and the face's Ti", "shortest_distances_Å": {"its S to the face's Ti": 2.69}, "bader_charge_of_the_bound_molecule_e": -0.07, "binding_energy_eV": {"r²SCAN+rVV10": -1.31, "rev-vdW-DF2": -1.12, "optB88-vdW": -1.32, "spread": "0.20 eV (15%)"}, "vibrations": "calculated", "desorption": {"log10_prefactor_per_second_at_250_C": 18.5, "log10_rate_constant_per_second": {"r²SCAN+rVV10": [3.9, 6.7, 8.6], "rev-vdW-DF2": [6.1, 8.5, 10.1], "optB88-vdW": [3.8, 6.6, 8.5], "spread": [2.3, 1.9, 1.6]}}}, "fastest_reaction_by_r²SCAN+rVV10_at_250_C": {"equation": "HexSH → C₆H₁₃S* + H*, by S–H scission, with the H going to the face's N", "doubts": ["Some of these results are doubtful; see the notes after them."], "sort": "scission of its S–H bond at the face's N", "lengths_at_its_top_Å": {"S–H, parting": 1.56, "H–N, forming": 1.45}, "bader_charge_of_the_gas's_atoms_at_its_end_e": -0.29, "vibrations": "calculated", "log10_prefactor_per_second_at_250_C": 12.8, "notes_on_the_results": {"doubts": ["By r²SCAN+rVV10 at 250 °C its H could return within a second, so its rate holds only if that H is carried off."]}}, "other_reactions": [{"equation": "HexSH → C₆H₁₃S* + H*, by S–H scission, on the face's metal atoms", "doubts": ["Some of these results are doubtful; see the notes after them."], "notes_on_the_results": {"doubts": ["On its path the molecule comes near its periodic image, so the values include that contact.", "Its reaction energy is that of a lower form of the product, to which no way was calculated."]}}, {"equation": "HexSH → SH* + C₆H₁₃*", "doubts": ["Some of these results are doubtful; see the notes after them."], "notes_on_the_results": {"doubts": ["On its path the molecule comes near its periodic image, so the values include that contact."]}}], "notes_on_the_results": {"doubts": ["The bound molecule comes within 2.3 Å of its periodic image, so its energy includes that contact."]}}, "SiO₂": {"cell": "1.45 nm², 101 atoms before the gas, 1×1 k-points and 540 eV", "whole_molecule": {"held_by": "2 hydrogen bonds between its S and the face's H", "shortest_distances_Å": {"its S to the face's H": 2.21}, "bader_charge_of_the_bound_molecule_e": 0.09, "binding_energy_eV": {"r²SCAN+rVV10": -1.04, "rev-vdW-DF2": -0.99, "optB88-vdW": -1.29, "HSE06-D3(BJ)": -1.16, "ωB97M-V": -1.05, "spread": "0.30 eV (29%)"}, "vibrations": "calculated", "desorption": {"log10_prefactor_per_second_at_250_C": 17.9, "log10_rate_constant_per_second": {"r²SCAN+rVV10": [6.9, 9.0, 10.4], "rev-vdW-DF2": [9.6, 10.9], "optB88-vdW": [3.9, 6.6, 8.4], "HSE06-D3(BJ)": [5.4, 7.8, 9.4], "ωB97M-V": [6.8, 8.9, 10.4]}}}, "fastest_reaction_by_r²SCAN+rVV10_at_250_C": {"equation": "OH* + HexSH → C₆H₁₃S* + H₂O", "sort": "condensation of its S–H with the face's O–H group", "lengths_at_its_top_Å": {"S–H, parting": 2.88, "Si–O, parting": 2.25, "H–O, forming": 0.98, "Si–S, forming": 2.16}, "reaction_energy_with_the_by_product_in_the_gas_eV": {"r²SCAN+rVV10": 0.34, "rev-vdW-DF2": 0.29, "optB88-vdW": 0.1, "HSE06-D3(BJ)": 0.15, "ωB97M-V": 0.29, "spread": "0.24 eV (71%)"}, "desorption_barrier_of_the_by_product_eV": {"r²SCAN+rVV10": 0.38, "rev-vdW-DF2": 0.35, "optB88-vdW": 0.39, "HSE06-D3(BJ)": 0.36, "ωB97M-V": 0.36, "spread": "0.04 eV (11%)"}, "vibrations": "calculated", "log10_prefactor_per_second_at_250_C": 12.3}, "other_reactions": [{"equation": "HexSH → C₆H₁₃S* + H*, by S–H scission, opening one of the face's Si–O bonds", "doubts": ["Some of these results are doubtful; see the notes after them."], "notes_on_the_results": {"doubts": ["At 250 °C its product mostly falls back.", "One of its bonds parts where no saddle was located, so its saddle is that of another stage.", "A path with a saddle 0.16 eV lower was passed over, for its poorer product or its other stages."]}}]}}, "inhibitor_layers": {"TiN(100)": {"form": "a layer of C₆H₁₃S from HexSH, held by S–Ti bonds (HexSH → C₆H₁₃S* + ½ H₂)", "doubts": ["Some of these results are doubtful; see the notes after them."], "molecules_per_nm2": 5.6, "height_Å": 9.9, "bonds_to_the_face": {"S–Ti": {"for_each_molecule": 2.0, "mean_Å": 2.61}}, "share_of_the_face_hidden_from_above": 1.0, "widest_opening_from_above_Å": 0.0, "widest_opening_with_one_missing_Å": 1.3, "energy_of_adding_the_first_eV": {"r²SCAN+rVV10": -1.79, "rev-vdW-DF2": -1.51, "optB88-vdW": -1.72, "spread": "0.28 eV (16%)"}, "loss_by_heat": {"equation": "2 C₆H₁₃S* → C₁₂H₂₆S* + S*", "doubts": ["Some of these results are doubtful; see the notes after them."], "reaction_energy_eV": {"r²SCAN+rVV10": 1.03, "rev-vdW-DF2": 1.02, "optB88-vdW": 0.97, "spread": "0.06 eV (6%)"}, "vibrations": "calculated and estimated", "log10_rate_of_crossing_its_top_per_molecule_per_second": {"r²SCAN+rVV10": [-11.3, -6.6, -3.3], "rev-vdW-DF2": [-10.1, -5.6, -2.5], "optB88-vdW": [-9.2, -4.8, -1.9], "spread": [2.1, 1.8, 1.4]}, "notes_on_the_results": {"doubts": ["By r²SCAN+rVV10 at 250 °C its product mostly falls back, so its rate of crossing is an upper limit on its decomposing by this path.", "A stretch of its way has no located saddle, and a higher one may lie there.", "Bonds other than its own changed too, and the energies include that.", "In 2 C₆H₁₃S* → C₁₂H₂₆S* + S* nothing was followed to the gas. Its products lie where the path ended, which may be far above their lowest places. So the molecule may decompose nearly as fast as it crosses that top."]}}, "loss_by_H₂": {"equation": "C₆H₁₃S* + H₂ → HexSH + H* (one of its paths)", "doubts": ["Some of these results are doubtful; see the notes after them."], "note": "In r²SCAN+rVV10 its top is crossed far faster than this, and the rate is set by the escape of what leaves.", "reaction_energy_with_the_by_product_adsorbed_eV": {"r²SCAN+rVV10": 0.99, "rev-vdW-DF2": 1.02, "optB88-vdW": 0.99, "spread": "0.03 eV (3%)"}, "reaction_energy_with_the_by_product_in_the_gas_eV": {"r²SCAN+rVV10": 2.23, "rev-vdW-DF2": 2.02, "optB88-vdW": 2.37, "spread": "0.35 eV (16%)"}, "vibrations": "calculated", "log10_rate_per_molecule_per_second": {"r²SCAN+rVV10": [-15.4, -10.4, -7.1], "rev-vdW-DF2": [-12.9, -8.6], "optB88-vdW": [-17.0, -11.7, -8.1]}, "notes_on_the_results": {"doubts": ["A stretch of its way has no located saddle, and a higher one may lie there.", "This is of H₂'s binding. No bound state of the whole molecule was found."]}}, "notes_on_the_results": {"doubts": ["The program warned of the cell with 11 molecules (density in vacuum)."]}}, "SiO₂": {"form": "a layer of C₆H₁₃S from HexSH, held by S–Si bonds, in place of some of the face's OH (HexSH + OH* → C₆H₁₃S* + H₂O)", "molecules_in_the_cell": 5, "molecules_per_nm2": 3.4, "height_Å": 5.7, "bonds_to_the_face": {"S–Si": {"for_each_molecule": 1.0, "mean_Å": 2.11}}, "share_of_the_face_hidden_from_above": 1.0, "widest_opening_from_above_Å": 0.2, "widest_opening_with_one_missing_Å": 3.3, "face's_protons_left_in_the_cell": {"O–H": 1}, "energy_of_adding_the_first_eV": {"r²SCAN+rVV10": -0.01, "rev-vdW-DF2": -0.03, "optB88-vdW": -0.29, "HSE06-D3(BJ)": -0.21, "ωB97M-V": -0.08, "spread": "0.28 eV"}, "notes_on_the_results": {"doubts": ["By r²SCAN+rVV10 this form wouldn't be taken up in 100 s at 100 Pa and then stay for a second, between 100 and 300 °C, so the layer may not form.", "At 200 °C, with the inhibitor at 100 Pa and what it gives off at 0.1 Pa, this layer's free energy is about 1.2 eV a cell above that of a layer of 1 molecule, by r²SCAN+rVV10 and a lone molecule's thermal terms. So it would fill only with more of the inhibitor, or less of that gas."]}}}, "precursor_on_a_full_layer": {"TiN(100)": {"cell": "1.78 nm², with 360 atoms in the slab and its layer, 2×2 k-points and a cutoff of 540 eV", "whole_molecule": {"held_by": "no bond or hydrogen bond, going by distances", "shortest_distances_Å": {"its O to an inhibitor's H": 2.34}, "height_of_its_Ru_above_the_undisturbed_layer's_highest_heavy_atom_Å": 2.1, "bader_charge_of_the_bound_molecule_e": -0.36, "binding_energy_eV": {"r²SCAN+rVV10": -0.57, "rev-vdW-DF2": -0.43, "optB88-vdW": -0.59, "spread": "0.16 eV (28%)"}, "vibrations": "estimated", "desorption": {"log10_prefactor_per_second_at_250_C": 15.4, "log10_rate_constant_per_second": {"r²SCAN+rVV10": [9.9, 11.0, 11.7], "rev-vdW-DF2": [11.6, 12.3, 12.8], "optB88-vdW": [9.7, 10.8, 11.5], "spread": [1.9, 1.3]}}}}, "SiO₂": "It wasn't calculated, since this layer isn't shown to stay at any of these temperatures, by any of the methods."}, "precursor_on_a_layer_with_one_molecule_missing": {"SiO₂": "It wasn't calculated, since this layer isn't shown to stay at any of these temperatures, by any of the methods."}, "comparison": {"about": "These are calculated steps on ideal slabs, and no forecast of whether or where a film grows, even where the methods agree. A rule that we built on such steps called 22 of 50 published cases of selective deposition rightly (44%), where always saying “no selectivity” gets 25. What follows comes from the same states as the rates above. The precursor's uptake is how often an empty site gains it for at least a second. Where the bound molecule stays that long, every collision is assumed to count, less any that a calculated saddle before that state turns back. Otherwise it's the collisions times the chance of its likeliest reaction that leaves its central atom there. It has a range where a product can fall back or carry that atom off, or where the whole molecule, if it ignored its neighbours, would fill most sites but leaves within a second, as the further step that uses that state up takes a second or no time. Where r²SCAN+rVV10 has a by-product leave within that second, its calculated exit is the further step, and gives no range. By our own criterion the inhibitor stays where a lone molecule takes the layer's form within 100 s at 100 Pa, and then can't return to the gas within a second. A form that loses an H to a metal, or an acidic one to a bare metallic nitride's N or a metal's adsorbed O (whose hop to the metal is assumed), stays instead unless it's over 0.2 eV uphill in free energy, with that H adsorbed or gone as H₂ at 0.1 Pa, and always where we lack the H's energy. The layer is then taken to be complete, unless heat removes one of its molecules, or takes one over the top of a scission on a metal (other than a β hydrogen's), within a second, which may only thin it, and the precursor then has no rate. Nor has it where a form that wouldn't last crosses such a top, or loses one of two fragments other than H, sooner than it returns to the gas. Otherwise, where no form stays the surface is taken to be clean, though a few molecules may still break there, and where only another form does, whose layer wasn't calculated, the precursor has no rate. A layer is full by our own cut-off on what a further molecule gains, and a missing molecule's site is as it was before the inhibitor came. Further bonds, cross-links and reactions of a molecule's leftover ligands are left out, and only a few sorts of loss were searched. A form that has given off a by-product is assumed not to return, though on a hydroxylated oxide it might, by taking a neighbouring OH's proton.", "the_inhibitor's_fate": {"TiN(100)": {"r²SCAN+rVV10": ["stays", "stays", "stays"], "rev-vdW-DF2": ["stays", "stays", "stays"], "optB88-vdW": ["stays", "stays", "stays"]}, "SiO₂": {"r²SCAN+rVV10": ["reacts too slowly to stay", "reacts too slowly to stay", "reacts too slowly to stay"], "rev-vdW-DF2": ["reacts too slowly to stay", "reacts too slowly to stay", "reacts too slowly to stay"], "optB88-vdW": ["reacts too slowly to stay", "reacts too slowly to stay", "reacts too slowly to stay"], "HSE06-D3(BJ)": ["reacts too slowly to stay", "reacts too slowly to stay", "reacts too slowly to stay"], "ωB97M-V": ["reacts too slowly to stay", "reacts too slowly to stay", "reacts too slowly to stay"]}}, "log10_of_the_precursor's_uptake_on_TiN(100)_over_that_on_SiO₂": {"without the inhibitor": {"r²SCAN+rVV10": ["11.3 to 23.4", "10.0 to 22.0", "9.1 to 21.1"], "rev-vdW-DF2": ["12.2 to 24.7", "10.7 to 23.1", "9.6 to 21.9"], "optB88-vdW": ["10.1 to 22.2", "9.0 to 21.1", "8.2 to 20.3"], "spread": [2.5, 1.6]}}, "at_250_C": {"the inhibitor": "By r²SCAN+rVV10, on TiN(100) the inhibitor stays, and on SiO₂ it reacts too slowly to stay. On TiN(100) the layer's form lasts only if the H that it loses is carried off.", "without the inhibitor": "By r²SCAN+rVV10, on TiN(100) the precursor binds by 8.8 eV and stays, and is assumed to be taken up at every collision, which is an upper limit, as any barrier on its way in is left out. On TiN(100) its bound state already has a bond far longer than in the gas, and so is partly reacted. On SiO₂ the precursor is taken up by reacting (O–H* + RuO₄ → O–RuO₃(OH)*), at under 10^-10 s⁻¹, or at about 10^-6 s⁻¹ if that product, which can fall back, is used up at once. Its calculated uptake is at least tenfold faster on TiN(100) by all 3 methods."}}, "run_times": {"about": "Measured hours of all the calculations that this pair draws on, most of which other records share. A card is a GPU.", "programs": ["dft", "dft", "PET-MAD-S 1.6.0", "dft-python", "simple-dftd3 1.7"], "r²SCAN+rVV10": {"core_hours": 3230.25}, "rev-vdW-DF2": {"core_hours": 321.55}, "optB88-vdW": {"core_hours": 313.17}, "HSE06-D3(BJ)": {"core_hours": 0.11, "card_hours": 0.11}, "ωB97M-V": {"core_hours": 0.27, "card_hours": 0.23}, "searches, and other runs": {"core_hours": 1300.88, "card_hours": 0.27}}}